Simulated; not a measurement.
{"formula": "Pd14AlSn", "space_group": "P4/mmm", "property": "optical response and colour of a metal", "method": {"name": "r²SCAN", "program": "dft", "known_error": "In our tests on 21 metals, its reflectance near 633 nm missed the measured one by 4 percentage points in the median, but by 19 to 28 in copper, TiN and AuAl₂, and in an earlier test by 38 in VN."}, "notes": ["The spectrum is that of independent particles, without local fields or spin–orbit coupling. The free electrons' damping isn't calculated, but taken as 0.1 eV. The transitions between bands are smeared by 0.1 eV, and their lifetimes, which would smooth peaks and dips, are left out.", "A reflectance is a flat surface's at normal incidence, and the colour is that of its mirror reflection in daylight. They and ε are means over polarisations. The film is free-standing and has that mean ε, and the sunlight is AM1.5G. The sphere is far smaller than the wavelength, and a value for a range is a mean over photon energy.", "The lowest plasmon is taken as the first energy at which ε₁ rises through zero with an ε₂ under 2, or under 5 if that zero is sharp."], "values": {"unscreened_plasma_energy_of_free_electrons_eV": 4.74, "least_unscreened_plasma_energy_over_polarisations_eV": 4.39, "polarisation_of_plasmon_and_onset": "across c", "lowest_plasmon_eV": null, "interband_onset_eV": null, "reflectance_percent": {"450 nm": 59, "550 nm": 63, "633 nm": 68, "650 nm": 68}, "permittivity_at_633_nm": {"ε1": -12, "ε2": 19}, "interband_ε2": {"0.5 eV": 85, "0.75 eV": 57, "1 eV": 42, "1.25 eV": 33, "1.5 eV": 27, "2 eV": 18, "3 eV": 10, "5 eV": 5.2}, "plasmonic_quality_−ε1/ε2_at_633_nm": 0.64, "colour_CIELAB": {"L*": 84, "a*": 2, "b*": 4, "C*": 5}, "sunlight_absorbed_by_an_opaque_piece_percent": 31, "daylight_through_a_10_nm_film_percent": 25, "width_of_hyperbolic_range_eV": 0.0, "absorption_of_a_small_sphere_in_water_um2_per_um3": {"400 to 700 nm": 18, "700 to 1350 nm": 3.9}, "mean_interband_ε2_from_800_to_2500_nm": 45}, "structure": {"cell": {"a": 5.618, "c": 7.645}, "sites": [["Pd", "1a", 0, 0, 0], ["Pd", "1c", 0.5, 0.5, 0], ["Pd", "2e", 0, 0.5, 0.5], ["Pd", "2f", 0, 0.5, 0], ["Pd", "8r", 0.2466, 0.2466, 0.2543], ["Al", "1b", 0, 0, 0.5], ["Sn", "1d", 0.5, 0.5, 0.5]], "relaxed_in": "r²SCAN", "starting_structure": "a calculated one from the Alexandria database"}, "ground_state": {"method": "r²SCAN", "program": "dft", "energy_above_hull_meV_per_atom": 20, "magnetic_order": "none"}, "notes_on_the_results": {"notes": ["The free electrons' plasma energy is 4.74 eV (4.9 across c and 4.4 along c). The plasmon is given for light polarised across c, where the crystal conducts best. That polarisation's ε₁ first rises through zero at 7.01 eV, but with an ε₂ of 2.9 that is too damped to count as a plasmon. With such a loss a zero counts only if its width is under a fifth of its energy, and this one's width is 5.06 eV. That polarisation has no plasmon up to 24 eV.", "For light polarised across c, the ε₂ of the transitions between bands is already over 1 at 0.3 eV, the lowest energy that is looked at, so no onset is given.", "The absorption of a small sphere of it in water has no strong, clear peak between 0.5 and 5 eV, but rises to 87 μm² per μm³ by 5 eV. The sphere's plasmon needs ε₁ near −3.5 and a small ε₂.", "From 7.01 eV to 7.09 eV, ε₁ is negative for one polarisation and positive for another. But to count as hyperbolic it has to be larger in size than ε₂ in both, and no such range is 0.05 eV wide. Within that stretch it comes nearest at 7.06 eV, where ε is 0.06 + 2.9i across c and −0.07 + 2.6i along c."]}, "run_times": {"this_property": ["r²SCAN single point with independent-particle optics (16 atoms, 256 k-points, 281 bands, k·p interpolation between the k-points): 8.6 min on 4 vCPUs (Intel Xeon)."]}}